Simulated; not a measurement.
{"formula": "Li2WO4", "space_group": "R-3", "property": "refractive index and optical absorption", "method": {"name": "r²SCAN by independent particles, moved to HSE06's gap, without excitons, local fields, phonons or spin–orbit coupling", "program": "dft", "known_error": "In our tests on 54 crystals with direct gaps over 1.2 eV, it missed the refractive index measured below the gap by 3% on average, while Abbe numbers were about a quarter too high, and absorption near the edge was often only half the measured."}, "notes": ["If p, d or f levels of W form a band edge, spin–orbit coupling mixes them, which can brighten a weak or forbidden transition, though not one that parity forbids.", "The onsets share the error of HSE06's gap. In our tests on 35 oxides of early transition metals to which it gave over 4 eV, HSE06's gap was always wider than the measured one, mostly an edge of absorption, by 1.0 eV on average.", "Coordinates of k are in the reciprocal axes of the conventional cell.", "The remaining notes are on the crystal's structure and ground state.", "In a wide-gap oxide of Ti, V, Nb, Ta, Mo or W, the gap in r²SCAN is typically 0 to 15% below the measured edge of absorption, by our tests."], "structure": {"cell": {"a": 14.336, "c": 9.553}, "sites": [["Li", "18f", 0.0191, 0.2112, 0.4135], ["Li", "18f", 0.0241, 0.2148, 0.085], ["W", "18f", 0.0202, 0.2157, 0.7493], ["O", "18f", 0.0008, 0.3287, 0.7477], ["O", "18f", 0.0913, 0.2166, 0.9034], ["O", "18f", 0.0884, 0.2143, 0.5942], ["O", "18f", 0.098, 0.2073, 0.2495]], "relaxed_in": "r²SCAN", "starting_structure": "a measured one from the Crystallography Open Database"}, "values": {"refractive_index_at_long_wavelengths": 1.76, "electronic_permittivity": 3.08, "refractive_index_at_589_nm": 1.78, "birefringence_at_long_wavelengths": 0.004, "birefringence_at_589_nm": 0.004, "abbe_number": 41, "onset_of_direct_absorption_at_1_per_μm_eV": 6.83, "onset_above_band_gap_eV": 0.05, "onset_of_direct_absorption_at_10_per_μm_eV": 6.91, "direct_absorption_at_589_nm_per_μm": 0, "efficiency_of_an_ideal_solar_cell_0.5_μm_thick_by_direct_absorption_percent": 0.0}, "measured": ["Measured: refractive index 1.658 (powder, at 589 nm, in the basal plane, grain immersion)."], "ground_state": {"method": "r²SCAN", "program": "dft", "energy_above_hull_meV_per_atom": 0, "magnetic_order": "none"}, "notes_on_the_results": {"notes": ["Every transition is moved up by 1.14 eV, which makes the least direct gap 6.83 eV, as in HSE06. The band gap in HSE06 is 6.77 eV, and without phonons nothing is absorbed between the two.", "The transition across r²SCAN's least direct gap, at a point near k = (0.02, 0.87, 0.01), is weak: its Kane energy 2|p|²/m is 0.44 eV, as a mean over polarisations (0.66 across c and 0.00 along c). That is summed over the 2 transitions within about 0.03 eV of the lowest. The first transition at that point whose mean Kane energy is 1 eV or more lies 0.22 eV higher. But absorption is strong just above that gap, so the transition across the least direct gap doesn't describe the edge.", "Up to 14 eV, the mean ε₂, smoothed by 0.1 eV, has peaks of 7.5 at 7.2 eV, 4.1 at 9.9 eV and 5.7 at 11.1 eV."]}, "run_times": {"this_property": ["HSE06 single point with band energies (42 atoms, 3×3×3 k-mesh, bands at 5 k-points): 64 s on 16 vCPUs (AMD EPYC).", "r²SCAN single point with independent-particle optics (42 atoms, 28 k-points, 293 bands, k·p interpolation between the k-points): 57 s on 16 vCPUs (AMD EPYC).", "r²SCAN single point with independent-particle optics (42 atoms, 28 k-points, 1 k-point for the optics, 115 empty bands): 20 s on 16 vCPUs (AMD EPYC).", "Together these used 38 vCPU-minutes."]}}